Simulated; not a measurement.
{"formula": "CrRu5Si4", "space_group": "P4/mmm", "property": "magnetic ground state among collinear orders", "method": {"name": "r²SCAN", "program": "dft", "known_error": "On metals of V to Ni other than oxides and halides in our tests, it told rightly whether a magnet has a net moment or is an antiferromagnet in 82 of 96, made strong magnets' net moments 14% too large on average, and gave moments to 13 of 22 that have no magnetic order. Its competing phases and elements may have used any of our builds. Put on one zero, their energies agreed within 0.13 meV per atom in nine of ten, but about one magnetic run in fifty ended in another state."}, "notes": ["The moments are spins alone, and a site's is that within a sphere whose radius is about 0.4 of its atom's shortest bond.", "r²SCAN puts the magnetic metals Cr, Fe and Co too low in energy beside many of their compounds, so one that has been made can seem unstable, most of all where that element is among its competing phases.", "Plain r²SCAN's moments in the antiferromagnetic metals that we tested were about right where the measured ones are large, but 1 to 2 μB too high where those are about 2 μB or less. Plain r²SCAN also gives moments, small or large, to many metals that have no magnetic order."], "caution": "Some of these results are doubtful; see the notes after them.", "structure": {"cell": {"a": 2.905, "c": 14.9}, "sites": [["Cr", "1a", 0, 0, 0], ["Ru", "1d", 0.5, 0.5, 0.5], ["Ru", "2h", 0.5, 0.5, 0.1131], ["Ru", "2h", 0.5, 0.5, 0.3056], ["Si", "2g", 0, 0, 0.2025], ["Si", "2g", 0, 0, 0.4013]], "relaxed_in": "r²SCAN", "starting_structure": "a calculated one from the Alexandria database"}, "values": {"magnetic_order": "antiferromagnetic", "kind_of_order_is_decided_in_this_method": true, "net_moment_μB_per_formula_unit": 0.0, "site_moments_μB": {"Cr": [2.74, -2.74]}, "list_of_orders": [{"order": "spins opposed in all of the Cr–Cr pairs at 2.91 Å, none at 4.12 Å and half at 14.79 Å", "energy_meV_per_magnetic_atom": -125}, {"order": "the ground state's order (spins opposed in all of the Cr–Cr pairs at 2.91 Å, none at 4.12 Å and all at 14.79 Å)", "energy_meV_per_magnetic_atom": -124}, {"order": "spins opposed in all of the Cr–Cr pairs at 2.91 Å, none at 4.12 Å and none at 14.79 Å", "energy_meV_per_magnetic_atom": -123}, {"order": "spins opposed in half of the Cr–Cr pairs at 2.91 Å, half at 4.12 Å and none at 14.79 Å", "energy_meV_per_magnetic_atom": -61}, {"order": "parallel spins", "energy_meV_per_magnetic_atom": 0}]}, "ground_state": {"method": "r²SCAN", "program": "dft", "energy_above_hull_meV_per_atom": 58}, "notes_on_the_results": {"notes": ["By their coarse meshes of k-points, the list's energies can be several meV off.", "Spins are opposed in all of the Cr–Cr pairs at 2.91 Å and in none at 4.11 Å. The spins form alternating (111) layers, 2.0 Å apart.", "This is the lowest state found from ten collinear starts. The list's distances and energies, per Cr, are from rougher runs with fewer k-points, on the structure relaxed from parallel spins. With the two compared states relaxed and with the full k-points, this state lies 143 meV per Cr below parallel spins. The order that is lowest in the list ends 0.2 meV per Cr above this one. The list leaves out further states, from −35 up."]}}